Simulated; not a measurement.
{"formula": "Ni6GaTe2", "space_group": "I4mm", "property": "relaxed structure and formation energy", "method": {"name": "r²SCAN", "program": "dft", "known_error": "On compounds other than oxides and halides in our tests, it missed measured formation enthalpies by 0.06 eV per atom and volumes by 1.6% on average. Its competing phases and elements may have used any of our builds. Put on one zero, their energies agreed within 0.13 meV per atom in nine of ten, but about one magnetic run in fifty ended in another state."}, "notes": ["A learned potential took the relaxation's first steps, and DFT finished it. No distortion of lower symmetry was looked for, except any that an order of spins or orbitals brings, so the crystal may be unstable against one.", "The values with spin–orbit coupling rest on a further run, with no atom moved. All the others leave it out.", "The hull is built from a list of measured and predicted phases of these elements, in the same method. Most of those were relaxed by a learned potential and then loosely by DFT, which in a few left the potential's cell as it was.", "In our tests the cohesive energies of 22 transition metals missed by 0.4 eV per atom on average, and a compound carries its elements' errors in proportion.", "The states at the Fermi level are averaged over about 0.1 eV.", "A label such as Ni1 counts that element's sites, in the structure's order.", "The formation energy is relative to ferromagnetic fcc Ni, α-Ga and trigonal Te.", "Our list of phases has no other structure of this formula, so none was compared."], "values": {"formation_energy_eV_per_atom": -0.197, "energy_above_hull_meV_per_atom": 52, "cohesive_energy_eV_per_atom": 4.12, "band_gap_eV": 0.0, "states_at_fermi_level_per_eV_per_atom": 0.52, "unenhanced_sommerfeld_coefficient_mJ_per_K2_per_mol_of_atoms": 1.23, "density_g_per_cm3": 8.68, "volume_Å3_per_atom": 14.39, "magnetic_order": "none", "formation_energy_with_spin_orbit_eV_per_atom": -0.192, "band_gap_with_spin_orbit_eV": 0.0, "states_at_fermi_level_with_spin_orbit_per_eV_per_atom": 0.53, "dimensions_of_bonding": 3, "is_polar": true, "nearest_neighbours_Å": {"Ni–Ga": 2.47, "Ni–Te": 2.47, "Ni–Ni": 2.48}, "neighbours": {"Ni1": "8 Ni at 2.48 Å and 4 Ga at 2.64 Å [cuboctahedron]", "Ni2": "5 Te (1 at 2.52 and 4 at 2.64 Å) and 4 Ni at 2.67 Å", "Ni3": "2 Te at 2.47 Å, 6 Ni (2 at 2.48 and 4 at 2.64 Å) and 2 Ga at 2.48 Å", "Ni4": "2 Ga at 2.47 Å, 8 Ni (2 at 2.48, 4 at 2.64 and 2 at 2.67 Å) and 2 Te at 2.56 Å", "Ga": "12 Ni (4 at 2.47, 4 at 2.48 and 4 at 2.64 Å) [cuboctahedron]", "Te1": "5 Ni (4 at 2.47 and 1 at 2.52 Å)", "Te2": "8 Ni (4 at 2.56 and 4 at 2.64 Å)"}, "shortest_distances_of_other_pairs_Å": {"Ga–Ga": 3.73}, "lowest_mixture_of_other_formulas": [{"formula": "Ni5GaTe2", "space_group": "I4/mmm", "share_of_atoms": 0.889, "formation_energy_eV_per_atom": -0.28, "structure_is_by_analogy": true}, {"formula": "Ni", "share_of_atoms": 0.111}], "energy_above_that_mixture_meV_per_atom": 52}, "structure": {"cell": {"a": 3.729, "c": 18.628}, "sites": [["Ni", "2a", 0, 0, 0], ["Ni", "2a", 0, 0, 0.3094], ["Ni", "4b", 0, 0.5, 0.0874], ["Ni", "4b", 0, 0.5, 0.4122], ["Ga", "2a", 0, 0, 0.4995], ["Te", "2a", 0, 0, 0.1743], ["Te", "2a", 0, 0, 0.8182]], "relaxed_in": "r²SCAN", "before_relaxation": {"source": "a calculated one, made by putting other elements into a structure from the Materials Project or the Crystallography Open Database and relaxing it with the learned potential PET-OMat", "space_group": "I4mm", "cell": {"a": 3.755, "c": 18.74}, "sites": [["Ni", "2a", 0, 0, 0], ["Ni", "2a", 0, 0, 0.3112], ["Ni", "4b", 0, 0.5, 0.0888], ["Ni", "4b", 0, 0.5, 0.4113], ["Ga", "2a", 0, 0, 0.4997], ["Te", "2a", 0, 0, 0.1759], ["Te", "2a", 0, 0, 0.8166]]}}, "notes_on_the_results": {"notes": ["Through its 5 Te, Ni2 shares edges with 8 Ni, and corners with 16 Ni (Ni–Te–Ni 124 to 173°). Through its 2 Te, Ni3 shares corners with 8 Ni (Ni–Te–Ni 65 to 131°). Through its 2 Te, Ni4 shares edges with 2 Ni, and corners with 10 Ni (Ni–Te–Ni 62 to 124°). That count leaves out Ga.", "No lower state came from starting with parallel or opposed spins. The first, coarse run had moments, which died in the relaxation."]}, "run_times": {"relaxation_and_ground_state": ["r²SCAN single point, 13 runs: from 12 s (9 atoms, 72 k-points, spin-polarised) to 3.6 min (18 atoms, 128 k-points, spin-polarised, light settings) on 4 vCPUs, summing to 13 min.", "r²SCAN relaxation (9 atoms, 288 k-points, spin-polarised, 7 steps): 22 s on 16 vCPUs (AMD EPYC).", "r²SCAN relaxation, 2 runs (9 atoms): 53 s (675 k-points, 5 steps) and 74 s (288 k-points, spin-polarised, 6 steps) on 4 vCPUs.", "r²SCAN single point with band energies (9 atoms, 512 k-points, bands at 157 k-points): 27 s on 4 vCPUs (AMD EPYC 9R45).", "r²SCAN single point with density of states (9 atoms, 144 k-points, 1,152-point k-mesh for the density of states): 13 s on 4 vCPUs (AMD EPYC 9R45).", "r²SCAN+SOC single point with density of states (9 atoms, 144 k-points, 1,152-point k-mesh for the density of states): 20 s on 16 vCPUs (AMD EPYC).", "Together these used 75 vCPU-minutes."]}}